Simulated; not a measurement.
{"formula": "Mn3Co", "space_group": "P4/mmm", "property": "Bader charges", "method": {"name": "r²SCAN, with Bader's analysis of the density", "program": "our DFT code", "known_error": "In our tests on over 100 crystals, our DFT code's and VASP's mean charges of an element differed by 0.01 e in the median, and by about 0.3 e at most, in perchlorates, where our DFT code's match a calculation with all the electrons."}, "notes": ["Sites are numbered by element in the order of the structure's list, and are given only where an element's atoms differ by 0.05 e or more.", "A Bader charge is not an oxidation state: in a salt it's usually smaller, and in an alloy it also counts how the atoms share the space.", "Our own script averages the atoms' charges, and gives any maximum of the density on a bond between two like atoms of a non-metal or metalloid to those atoms.", "Electrons between the atoms, as in an electride, count as an atom's unless the density has a maximum there.", "The remaining notes are on the crystal's structure and ground state.", "r²SCAN puts the magnetic metals Cr, Fe and Co too low in energy beside many of their compounds, so one that has been made can seem unstable, most of all where that element is among its competing phases.", "r²SCAN can give a metal moments that are too large, or that the real one lacks, and can choose the wrong order.", "r²SCAN's large moments on Mn made several metals' volumes over 5% too large in our tests."], "caution": "The crystal's structure or ground state is in some doubt; see the notes after the results.", "values": {"mean_charges_e": {"Mn": 0.18, "Co": -0.55}, "charges_of_unlike_sites_e": {"Mn1": 0.05, "Mn2": 0.25}, "mean_basin_volumes_Å3": {"Mn": 12.6, "Co": 14.0}}, "structure": {"cell": {"a": 4.049, "c": 3.153}, "sites": [["Mn", "1a", 0, 0, 0], ["Mn", "2e", 0, 0.5, 0.5], ["Co", "1c", 0.5, 0.5, 0]], "relaxed_in": "r²SCAN", "starting_structure": "a calculated one from the Alexandria database"}, "ground_state": {"method": "r²SCAN", "program": "our DFT code", "energy_above_hull_meV_per_atom": 73, "magnetic_order": "ferrimagnetic"}, "notes_on_the_results": {"notes": ["The remaining notes are on the crystal's structure and ground state.", "The crystal's relaxation moved far from the starting structure.", "The crystal's relaxation began in space group Pmm2 with 4 atoms in the primitive cell, and ended within 0.03 Å of the higher symmetry of space group P4/mmm.", "Another structure of this formula, one from the Materials Project in space group Cmcm, lies 9 meV per atom below the crystal."]}, "run_times": {"this_property": ["Our DFT code, r²SCAN single point with Bader charges (4 atoms, 3,960 k-points, spin-polarised): 2.1 min on 4 vCPUs (AMD EPYC)."]}}